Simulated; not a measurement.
{"formula": "SrCo3O6", "space_group": "C2/m", "property": "Bader charges", "method": {"name": "r²SCAN+U (U = 2.3 eV on Co), with Bader's analysis of the density", "program": "our DFT code", "known_error": "In our tests on over 100 crystals, our DFT code's and VASP's mean charges of an element differed by 0.01 e in the median, and by about 0.3 e at most, in perchlorates, where our DFT code's match a calculation with all the electrons."}, "notes": ["Sites are numbered by element in the order of the structure's list, and are given only where an element's atoms differ by 0.05 e or more.", "A Bader charge is not an oxidation state: in a salt it's usually smaller, and in an alloy it also counts how the atoms share the space.", "Our own script averages the atoms' charges, and gives any maximum of the density on a bond between two like atoms of a non-metal or metalloid to those atoms.", "The remaining notes are on the crystal's structure and ground state.", "In our tests on oxides, the gap in r²SCAN with a U missed measured ones by 0.5 eV on average, and was about as often too wide as too narrow.", "r²SCAN+U can choose the wrong magnetic order, or give one to a crystal that really has none."], "values": {"mean_charges_e": {"Sr": 1.69, "Co": 1.55, "O": -1.06}, "charges_of_unlike_sites_e": {"Co1": 1.66, "Co2": 1.49}, "mean_basin_volumes_Å3": {"Sr": 18.9, "Co": 7.0, "O": 13.0}}, "structure": {"cell": {"a": 4.88, "b": 8.425, "c": 5.983, "beta": 104.58}, "sites": [["Sr", "2a", 0, 0, 0], ["Co", "2d", 0, 0.5, 0.5], ["Co", "4h", 0, 0.1675, 0.5], ["O", "4i", 0.2223, 0, 0.6682], ["O", "8j", 0.2179, 0.3355, 0.6702]], "relaxed_in": "r²SCAN+U (U = 2.3 eV on Co)", "starting_structure": "a calculated one, made by putting other elements into a structure from the Materials Project or the Crystallography Open Database and relaxing it with the learned potential PET-OMat"}, "ground_state": {"method": "r²SCAN+U", "program": "our DFT code", "energy_above_hull_meV_per_atom": 0, "magnetic_order": "antiferromagnetic"}, "run_times": {"this_property": ["Our DFT code, r²SCAN+U single point with Bader charges (20 atoms, 192 k-points, spin-polarised): 1.7 min on 16 vCPUs (AMD EPYC)."]}}